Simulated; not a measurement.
{"formula": "NiInPuO6", "space_group": "P-31c", "property": "orbital make-up of the electronic states", "method": {"name": "r²SCAN+U (U = 2.4 eV on Ni and 1 eV on Pu), with Löwdin's projections of the states", "program": "dft", "known_error": "We haven't tested it with a U on an f shell, and without a U another choice of orbitals often changes a share by 10 to 60% of itself, and typically moves a centre by 0.1 eV, or by 0.3 for an early metal's d and 0.7 for a metal's p."}, "notes": ["The DFT code projects the states on free atoms' orbitals, made orthogonal by Löwdin's method, and our own script averages over energy, so counts and shares are approximate.", "A shell's centre is the mean energy of the middle 80% of its filled states, over all its element's atoms, and its marks are the means around their 10% and 90% points. Its count includes its share of the bonds, so a formally empty shell has one too.", "What a shell has below the lowest energy that is counted, as in the 2s bands of N, O and F, is left out, so its count can be short.", "Energies are from the valence-band top, and states are counted down to −12 eV, or −17 for In 5s. A shell may have gaps between its marks, so its centre is a mean and needn't be a level. Weight in a distant band can pull a mark far out, and the centre too.", "The U lowers the filled states of the shell that it acts on and raises the empty ones, so these figures depend on its size.", "In reality the 5f states of Pu are much changed by spin–orbit coupling and by correlation, which are left out, so their figures are only a rough guide.", "The shares of the highest filled and the lowest empty state are means over any states that are degenerate with them. Those within 0.3 eV can differ, since a flatter band nearby can outweigh that state.", "The rest of the states lies in shells that aren't named, such as most elements' outer s, or in no orbital, as between the atoms. Most metals' empty p shells aren't projected on, so their neighbours' counts and shares take in part of that weight.", "The d shell of Pu is wide enough to take in part of the neighbours' states, so its weight in the filled states can be too high.", "These states are calculated without spin–orbit coupling, which would split In 5p.", "The remaining notes are on the crystal's structure and ground state.", "In our tests on oxides, the gap in r²SCAN with a U missed measured ones by 0.5 eV on average, and was about as often too wide as too narrow.", "With spin–orbit coupling a gap in r²SCAN+U is usually too narrow, so it needn't be nearer the real one than the gap without.", "r²SCAN+U can choose the wrong magnetic order, or give one to a crystal that really has none."], "caution": "The crystal's structure or ground state is in some doubt; see the notes after the results.", "values": {"filled_shells": {"Ni 3d": {"electrons_per_atom": 8.2, "centre_eV": -2.51, "lower_mark_eV": -4.9, "upper_mark_eV": -0.5}, "In 5s": {"electrons_per_atom": 0.5, "centre_eV": -5.49, "lower_mark_eV": -11.5, "upper_mark_eV": -2.4}, "In 5p": {"electrons_per_atom": 0.6, "centre_eV": -3.74, "lower_mark_eV": -5.0, "upper_mark_eV": -1.2}, "Pu 6d": {"electrons_per_atom": 1.6, "centre_eV": -3.88, "lower_mark_eV": -5.5, "upper_mark_eV": -1.9}, "Pu 5f": {"electrons_per_atom": 4.7, "centre_eV": -2.08, "lower_mark_eV": -3.8, "upper_mark_eV": -1.0}, "O 2p": {"electrons_per_atom": 4.6, "centre_eV": -2.5, "lower_mark_eV": -4.8, "upper_mark_eV": -0.5}}, "shares_within_0.3_eV_of_the_valence_band_top_percent": {"O 2p": 70, "Ni 3d": 20, "Pu 5f": 5, "the rest": 4}, "shares_within_0.3_eV_of_the_conduction_band_bottom_percent": {"Pu 5f": 78, "O 2p": 16, "Ni 3d": 2, "In 5s": 2, "In 5p": 1, "the rest": 3}, "shares_of_the_highest_filled_state_percent": {"O 2p": 70, "Ni 3d": 17, "Pu 5f": 6, "In 5p": 1, "the rest": 6}, "shares_of_the_lowest_empty_state_percent": {"Pu 5f": 81, "O 2p": 9, "In 5s": 4, "Ni 3d": 2, "Pu 6d": 1, "the rest": 3}}, "structure": {"cell": {"a": 5.182, "c": 9.406}, "sites": [["Ni", "2c", "1/3", "2/3", 0.25], ["In", "2b", 0, 0, 0], ["Pu", "2d", "2/3", "1/3", 0.25], ["O", "12i", 0.0068, 0.3477, 0.6322]], "relaxed_in": "r²SCAN+U (U = 2.4 eV on Ni and 1 eV on Pu)", "starting_structure": "a calculated one from the Alexandria database"}, "ground_state": {"method": "r²SCAN+U", "program": "dft", "energy_above_hull_meV_per_atom": 138, "magnetic_order": "antiferromagnetic"}, "notes_on_the_results": {"notes": ["The remaining notes are on the crystal's structure and ground state.", "The ground state's moments on plutonium are the spins alone, without the orbital moments that spin–orbit coupling brings. The real moments on plutonium, and their order, may be quite different, or they may vanish.", "The electrons with a U may settle in several states, and this is the lowest that a search found in this cell."]}, "run_times": {"this_property": ["r²SCAN+U single point with density of states (18 atoms, 108 k-points, 1,014-point k-mesh for the density of states, spin-polarised): 2.2 min on 16 vCPUs (Intel Xeon)."]}}